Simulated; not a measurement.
{"material": "amorphous SiO₂/largely crystalline HfO₂ with an oxide layer of 75% Th and 25% Sr", "family": "dipole layers between amorphous silica and largely crystalline hafnia", "design": {"dopant": "Sr", "codopant": "Th", "share": 75}, "added_cations_1e14_per_cm2": {"Sr": 1.81, "Th": 5.44}, "method": "Learned potentials made this structure. NEP89 quenched the two films, and PET-MAD relaxed them, and then, with every mass set to 25 u, melted the middle of the stack at 5000 K, held it at 3200 K for 4.5 ps, cooled it to 1400 K in 9 ps and then to 100 K, and relaxed it. r²SCAN at 500 eV (PAW, Γ point, dipole correction) then relaxed it for up to 12 steps, towards 0.12 eV/Å. Atoms tagged 0 stayed where the potentials put them, and those tagged 2 moved as one body. The undoped stacks' and crystalline oxides' values were calculated beforehand in the DFT code, with the same PAW files. A threshold shift is the vacuum step of a blank, which is the same stack with a layer of HfO₂, less this stack's.", "check_against_measurements": "This method missed its check: for six elements, differences between mean shifts were 0.32 V off, where 0.25 was allowed and predicting no change gives 0.44. That supports a large change's direction, and not its size. The other quantities are unchecked. Measured with Sr alone, in other stacks: the most negative of five caps of unknown dose (Kirsch et al., Applied Physics Letters, 2008), whose shifts were 0.25 to 0.6 V in size (Sivasubramani et al., VLSI Symposium 2007). No measured shift was compared for Th.", "limits": "There is no silicon channel, gate metal or fixed charge, and the layer was put at the interface by hand. The potentials have no explicit long-range electrostatics. PET-MAD's energies favour large dipoles more than r²SCAN's do, so it probably exaggerates differences between layers. The slab's free faces can set its gap. The melt's height is fixed by an assumed volume for each oxide, which the added thickness mostly repeats.", "note": "This is one small glass. Its step scatters from glass to glass by 0.6 to 1.2 V, depending on the layer, so only the mean of many is a prediction. A state's shares are as the DFT code divides it among the atoms, and another division would give other shares.", "zero_of_the_shifts": "The blank only adds HfO₂ to HfO₂, which should shift nothing, yet its vacuum step lies 0.26 ± 0.05 V from that of the stack with no layer, for an unknown cause. So the zero of these shifts is unsure by about that much, and those from the blank were mostly more negative than the measured ones.", "threshold_shift_of_all_cells_V": {"mean": -0.555, "standard_error": 0.072, "cells": 128, "mean_from_the_stack_with_no_layer": -0.291}, "r2SCAN": {"vacuum_step_hafnia_less_silica_eV": -2.258, "slab_gap_eV": 3.288, "highest_filled_state_shares": {"O": 0.82, "Si": 0.0, "Hf": 0.0, "Th": 0.18, "Sr": 0.0}, "lowest_empty_state_shares": {"O": 0.39, "Si": 0.0, "Hf": 0.61, "Th": 0.0, "Sr": 0.0}, "threshold_shift_V": 0.765, "largest_force_left_eV_per_angstrom": 0.086, "dopants": {"Sr": {"effective_coordination_number": 4.71, "oxygen_bond_angstrom": 2.507, "share_of_its_oxygens_on_Si": 0.5, "share_of_its_oxygens_on_Hf": 0.4}, "Th": {"effective_coordination_number": 5.9, "oxygen_bond_angstrom": 2.347, "share_of_its_oxygens_on_Si": 0.36, "share_of_its_oxygens_on_Hf": 0.43}}, "Si_O_Si_bridges": 45, "oxygens_on_one_Si": 7, "O_O_bonds": 0}, "HSE06_on_that_structure": {"vacuum_step_hafnia_less_silica_eV": -2.445, "slab_gap_eV": 4.245}, "structure_from_the_learned_potentials": {"cell_angstrom": [10.5, 10.5, 29.0], "elements": "O Si Si O O Si Si O O Si O O Si O O O O O Si O O O O O O O O O Si O O Si O O O Si Si O O O Si O O O Si O O Si O O Si Si Si O Si O O O O Si O O Si Si Si O Si Si O O O O Hf Hf O Hf Hf O O O Hf Hf O O O O O O O O O O Hf O O O Hf Hf Hf O O O O O O Hf O Hf O O O O O O O O O Hf Hf Hf O O O Hf O O O Hf O O Hf Hf Hf O O Hf O O Hf O O Hf O Hf Th Sr O O O O Th O Th O O O O O O Th O Th Th Sr O O", "tags": "1000101111101001001100001010101011101111000010000101110001101010001001101211121122121222121222211212211122211212112222212111111212112122221111221111111111111111111111", "positions_angstrom": [[0.162, 0.191, 9.678], [2.773, 7.508, 5.899], [5.548, 6.995, 6.703], [3.584, 1.217, 7.644], [2.917, 0.323, 9.93], [3.217, 6.475, 8.409], [10.171, 5.032, 10.438], [1.308, 1.608, 11.573], [5.199, 1.943, 9.561], [5.017, 9.332, 12.596], [7.688, 2.647, 8.932], [2.497, 7.604, 7.498], [1.46, 0.251, 10.682], [8.548, 8.969, 5.741], [0.393, 4.509, 6.477], [9.956, 8.364, 12.392], [6.854, 7.806, 7.215], [10.115, 5.268, 8.84], [3.644, 1.599, 9.237], [4.239, 8.36, 11.536], [9.142, 8.653, 8.311], [6.147, 5.694, 5.941], [2.276, 0.732, 5.511], [8.913, 0.657, 7.278], [0.977, 4.193, 10.819], [10.33, 0.14, 5.134], [1.459, 9.494, 11.652], [8.212, 4.478, 7.185], [9.431, 9.569, 13.356], [4.796, 1.503, 5.361], [8.918, 4.223, 11.06], [2.027, 4.667, 6.431], [3.065, 6.613, 9.975], [8.497, 10.435, 12.376], [7.398, 2.029, 11.576], [0.05, 9.358, 8.731], [6.15, 3.209, 9.179], [4.041, 10.191, 13.574], [6.001, 10.256, 11.696], [1.888, 7.146, 12.183], [6.69, 4.342, 6.642], [7.545, 0.778, 5.017], [4.416, 7.71, 5.746], [2.776, 3.269, 6.021], [7.396, 0.452, 11.299], [5.593, 3.934, 7.784], [2.401, 5.958, 5.463], [9.656, 5.201, 7.293], [9.346, 6.672, 6.682], [7.48, 6.643, 12.548], [8.824, 0.057, 5.746], [2.014, 3.092, 11.324], [0.667, 7.961, 11.343], [0.683, 8.198, 9.697], [1.202, 10.078, 5.839], [2.55, 5.073, 7.919], [4.798, 6.534, 8.063], [10.257, 6.425, 11.231], [2.919, 2.869, 9.964], [6.364, 1.635, 5.774], [6.34, 4.154, 10.49], [6.475, 1.238, 7.357], [7.499, 3.642, 11.566], [3.366, 1.736, 6.128], [7.773, 1.135, 8.34], [0.888, 9.844, 7.429], [3.37, 7.007, 11.498], [8.456, 7.984, 7.007], [6.737, 3.186, 5.529], [2.586, 3.421, 12.794], [7.705, 0.205, 9.692], [1.851, 8.677, 5.245], [4.725, 3.505, 19.898], [4.544, 2.292, 23.557], [2.341, 9.794, 16.209], [7.973, 3.735, 19.879], [1.195, 8.483, 19.895], [2.793, 1.143, 23.981], [1.083, 7.185, 18.111], [6.315, 8.373, 16.482], [2.791, 10.209, 22.453], [6.296, 10.208, 22.452], [2.807, 4.412, 20.113], [4.544, 3.544, 21.975], [4.176, 7.292, 17.895], [6.296, 8.835, 23.922], [9.794, 8.834, 23.933], [8.055, 8.796, 21.97], [3.019, 1.78, 16.337], [2.791, 6.396, 23.982], [6.512, 2.32, 19.741], [4.544, 0.82, 22.166], [9.791, 4.954, 22.458], [8.043, 6.072, 22.162], [6.295, 1.143, 23.98], [2.833, 9.865, 20.192], [8.061, 8.739, 19.773], [4.543, 7.542, 23.554], [2.768, 5.84, 18.284], [1.035, 8.796, 21.97], [8.046, 3.546, 21.973], [0.962, 9.789, 18.345], [6.152, 9.961, 20.289], [6.279, 4.785, 20.382], [1.043, 0.823, 22.164], [2.79, 4.955, 22.46], [4.542, 6.07, 22.167], [0.882, 3.431, 19.838], [4.52, 9.956, 18.095], [6.295, 3.584, 23.928], [9.496, 2.43, 19.561], [8.046, 0.823, 22.162], [4.125, 1.952, 18.77], [9.778, 4.797, 20.372], [1.042, 3.545, 21.978], [2.789, 8.835, 23.922], [6.293, 6.394, 23.98], [8.046, 2.29, 23.555], [6.293, 4.956, 22.457], [4.342, 3.234, 16.662], [4.544, 8.795, 21.97], [2.84, 7.248, 20.031], [6.083, 1.976, 16.895], [6.099, 0.772, 18.516], [1.341, 1.758, 18.876], [8.227, 4.887, 18.241], [9.811, 9.987, 20.327], [8.045, 7.542, 23.553], [7.565, 5.75, 15.399], [9.789, 3.582, 23.931], [9.938, 0.702, 18.642], [2.697, 0.522, 17.91], [1.04, 7.543, 23.554], [4.727, 4.616, 18.208], [9.79, 6.39, 23.982], [9.794, 10.204, 22.455], [9.793, 1.139, 23.983], [1.041, 6.071, 22.166], [4.498, 8.52, 19.709], [7.958, 10.405, 18.522], [9.87, 0.612, 16.711], [9.868, 6.14, 18.694], [2.793, 3.585, 23.933], [1.042, 2.289, 23.56], [0.103, 9.02, 16.113], [7.623, 3.159, 15.305], [8.809, 8.656, 14.566], [6.385, 7.567, 19.512], [3.934, 6.799, 15.007], [0.108, 10.358, 14.118], [9.258, 6.37, 13.672], [5.254, 4.018, 15.146], [2.172, 5.392, 14.288], [5.726, 8.368, 13.694], [2.797, 4.757, 16.504], [0.864, 4.709, 18.362], [3.98, 5.807, 12.367], [7.261, 4.05, 13.099], [0.144, 4.655, 14.105], [6.551, 6.501, 17.408], [0.746, 7.157, 14.983], [4.4, 8.844, 15.611], [5.823, 5.93, 13.7], [2.155, 1.106, 13.999], [8.646, 7.64, 17.952], [9.846, 7.464, 20.172]]}, "structure_after_r2SCAN": {"cell_angstrom": [10.5, 10.5, 29.0], "elements": "O Si Si O O Si Si O O Si O O Si O O O O O Si O O O O O O O O O Si O O Si O O O Si Si O O O Si O O O Si O O Si O O Si Si Si O Si O O O O Si O O Si Si Si O Si Si O O O O Hf Hf O Hf Hf O O O Hf Hf O O O O O O O O O O Hf O O O Hf Hf Hf O O O O O O Hf O Hf O O O O O O O O O Hf Hf Hf O O O Hf O O O Hf O O Hf Hf Hf O O Hf O O Hf O O Hf O Hf Th Sr O O O O Th O Th O O O O O O Th O Th Th Sr O O", "tags": "1000101111101001001100001010101011101111000010000101110001101010001001101211121122121222121222211212211122211212112222212111111212112122221111221111111111111111111111", "positions_angstrom": [[0.139, 0.206, 9.661], [2.773, 7.508, 5.899], [5.548, 6.995, 6.703], [3.584, 1.217, 7.644], [2.906, 0.358, 9.934], [3.217, 6.475, 8.409], [10.179, 5.076, 10.434], [1.275, 1.676, 11.521], [5.202, 1.957, 9.566], [4.935, 9.421, 12.507], [7.692, 2.651, 8.924], [2.497, 7.604, 7.498], [1.44, 0.301, 10.658], [8.548, 8.969, 5.741], [0.393, 4.509, 6.477], [9.873, 8.455, 12.288], [6.854, 7.806, 7.215], [10.115, 5.268, 8.84], [3.647, 1.622, 9.231], [4.184, 8.408, 11.465], [9.142, 8.653, 8.311], [6.147, 5.694, 5.941], [2.276, 0.732, 5.511], [8.913, 0.657, 7.278], [0.999, 4.268, 10.821], [10.33, 0.14, 5.134], [1.426, 9.553, 11.639], [8.212, 4.478, 7.185], [9.371, 9.646, 13.273], [4.796, 1.503, 5.361], [8.931, 4.252, 11.047], [2.027, 4.667, 6.431], [3.004, 6.624, 9.961], [8.384, 10.499, 12.358], [7.365, 2.092, 11.536], [0.05, 9.358, 8.731], [6.153, 3.217, 9.169], [3.943, 10.275, 13.477], [5.9, 10.36, 11.614], [1.845, 7.229, 12.183], [6.69, 4.342, 6.642], [7.545, 0.778, 5.017], [4.416, 7.71, 5.746], [2.776, 3.269, 6.021], [7.323, 0.517, 11.256], [5.593, 3.934, 7.784], [2.401, 5.958, 5.463], [9.656, 5.201, 7.293], [9.346, 6.672, 6.682], [7.448, 6.718, 12.432], [8.824, 0.057, 5.746], [2.022, 3.145, 11.296], [0.638, 8.033, 11.319], [0.712, 8.211, 9.677], [1.202, 10.078, 5.839], [2.55, 5.073, 7.919], [4.798, 6.534, 8.063], [10.243, 6.478, 11.215], [2.93, 2.909, 9.947], [6.364, 1.635, 5.774], [6.345, 4.206, 10.453], [6.475, 1.238, 7.357], [7.497, 3.698, 11.529], [3.366, 1.736, 6.128], [7.773, 1.135, 8.34], [0.888, 9.844, 7.429], [3.305, 7.063, 11.459], [8.456, 7.984, 7.007], [6.737, 3.186, 5.529], [2.574, 3.466, 12.776], [7.683, 0.209, 9.681], [1.851, 8.677, 5.245], [4.655, 3.705, 19.754], [4.454, 2.512, 23.41], [2.263, 9.966, 16.098], [7.889, 3.941, 19.734], [1.114, 8.697, 19.764], [2.703, 1.364, 23.834], [1.009, 7.39, 18.008], [6.224, 8.556, 16.398], [2.7, 10.43, 22.307], [6.206, 10.428, 22.305], [2.726, 4.625, 19.959], [4.453, 3.765, 21.828], [4.084, 7.482, 17.784], [6.206, 9.056, 23.775], [9.704, 9.054, 23.786], [7.964, 9.017, 21.824], [2.97, 1.956, 16.215], [2.701, 6.616, 23.836], [6.436, 2.534, 19.587], [4.454, 1.041, 22.019], [9.701, 5.175, 22.311], [7.953, 6.293, 22.016], [6.204, 1.363, 23.833], [2.746, 10.089, 20.06], [7.977, 8.956, 19.628], [4.453, 7.763, 23.407], [2.69, 6.025, 18.164], [0.945, 9.017, 21.824], [7.956, 3.767, 21.826], [0.87, 9.989, 18.224], [6.061, 10.192, 20.162], [6.2, 4.996, 20.248], [0.952, 1.044, 22.018], [2.7, 5.176, 22.314], [4.452, 6.29, 22.02], [0.788, 3.638, 19.683], [4.434, 10.147, 17.948], [6.205, 3.805, 23.781], [9.411, 2.665, 19.359], [7.955, 1.044, 22.015], [4.054, 2.137, 18.65], [9.687, 5.015, 20.237], [0.952, 3.766, 21.831], [2.699, 9.056, 23.775], [6.203, 6.615, 23.834], [7.955, 2.511, 23.409], [6.203, 5.177, 22.31], [4.282, 3.414, 16.554], [4.454, 9.015, 21.824], [2.758, 7.468, 19.93], [6.037, 2.166, 16.789], [6.015, 0.961, 18.389], [1.267, 1.972, 18.743], [8.149, 5.095, 18.102], [9.718, 10.213, 20.196], [7.955, 7.763, 23.406], [7.487, 5.929, 15.281], [9.699, 3.803, 23.785], [9.862, 0.914, 18.484], [2.616, 0.721, 17.788], [0.95, 7.764, 23.408], [4.699, 4.807, 18.08], [9.7, 6.611, 23.836], [9.703, 10.425, 22.309], [9.703, 1.36, 23.836], [0.951, 6.292, 22.02], [4.416, 8.718, 19.564], [7.877, 10.609, 18.393], [9.802, 0.793, 16.571], [9.79, 6.357, 18.576], [2.703, 3.806, 23.786], [0.952, 2.51, 23.413], [0.073, 9.147, 16.0], [7.621, 3.304, 15.26], [8.785, 8.738, 14.5], [6.295, 7.792, 19.4], [3.917, 6.876, 14.932], [0.057, 10.437, 14.013], [9.194, 6.454, 13.587], [5.192, 4.188, 15.058], [2.1, 5.491, 14.225], [5.659, 8.471, 13.603], [2.724, 4.894, 16.456], [0.763, 4.916, 18.229], [3.897, 5.844, 12.308], [7.262, 4.129, 13.056], [0.077, 4.732, 14.065], [6.486, 6.674, 17.282], [0.706, 7.25, 14.924], [4.294, 8.959, 15.5], [5.77, 6.02, 13.555], [2.073, 1.235, 13.938], [8.56, 7.838, 17.846], [9.763, 7.678, 20.058]]}, "run_times": ["melt and quench of 2 cells with the learned potential PET-MAD, 64 runs (166 atoms): 2,112 to 5,669 s each on 4 vCPUs (AMD EPYC, Intel Xeon).", "r²SCAN relaxation, 128 runs (166 atoms): 172 to 1,540 s each on 16 vCPUs (AMD EPYC, Intel Xeon).", "HSE06 single point, 4 runs (166 atoms): 456 to 964 s each on 16 vCPUs (AMD EPYC, Intel Xeon)."]}